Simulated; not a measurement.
{"molecule": "CuH(acac)", "what": "The cross section and rate for the ionisation of (acetylacetonato)hydridocopper by electrons, with its polarisability, in the gas", "formula": "C5H8CuO2", "ligands": {"acac": "acetylacetonato"}, "about": "Each species is calculated as one molecule in vacuum, in its lowest form found. Molecules are chosen to fill series, and some have never been made.", "series": ["The ions of MH(acac), in the gas", "The ions of Cu(acac)X, in the gas", "The ions of CuHX, in the gas", "The ions of CuH₂₋ₙ(acac)ₙ, in the gas"], "method": {"structure": "The lowest form found of the neutral, a doublet, from starts that the learned potential OrbMol-v2 proposed. It was relaxed in ωB97X-D3(BJ), in PySCF.", "cross_section": "The binary-encounter-Bethe (BEB) model of Kim and Rudd (Phys. Rev. A 50, 3954), a formula with no fitted constant, on the binding and kinetic energies of Hartree–Fock orbitals from PySCF 2.15.1. Those are in def2-TZVP. The level with the largest share (98%) of the orbital that ωB97X-D3(BJ)'s ion lacks is moved to ωB97M-V's vertical ionisation energy, as is any that lies above that, and the others keep Hartree–Fock's energies, which are often too deep. The rates depend strongly on those levels, so they're rougher than the peak. It's the total over all the ions that a collision gives, but leaves out excitation followed by autoionisation. Orbitals of like energies are listed together. Atoms beyond Ne have that basis uncontracted, and SBKJC core potentials, after Huo and Kim (Chem. Phys. Lett. 319, 576). Ionisation from those cores is left out.", "on_G₀W₀'s_levels": "The same sum, on ωB97X-D3(BJ)'s orbitals in that basis, with their binding energies from PySCF's G₀W₀ (density-fitted, by analytic continuation), and with no level moved. Each estimates a band of the photoelectron spectrum, without spin–orbit coupling, though beyond about 20 eV a real band often breaks up into satellites. Levels that DFT puts deeper than 40 eV only keep DFT's energies, and are marked so. A level's make-up is Löwdin's, in the free atoms' orbitals. Each spin has levels of its own, which only roughly stand for the ion's multiplets.", "dipole_and_polarisability": "ωB97M-V without its VV10 term, in PySCF, with all electrons in x2c-TZVPPall and diffuse functions. The polarisability is the electronic part alone, from the dipole in small static fields."}, "checks_against_measurements": ["On 1 measured peak cross section of a transition metal's compound, BEB on Hartree–Fock's levels is off by 0.30 Å² (2.0%), but that is too few to judge. BEB on G₀W₀'s levels is off by 9.7%.", "The rates, and the cross sections away from the peak, aren't checked.", "On 23 measured first photoelectron bands of transition metals' compounds (mostly closed shells), G₀W₀ is off by a mean of 0.25 eV (2.6%) and at most 0.7 eV, which passes the limit of 5% that was set beforehand. Their deeper levels aren't checked.", "On 16 measured polarisabilities (of hydrides, halides, three metallocenes and OsO4), ωB97M-V is off by a mean of 0.31 Å³ (3.6%), which passes the limit of 6% that was set beforehand, as do its trends. It had no case like this one, so this counts as unchecked."], "vertical_ionisation_energy_eV": {"ωB97M-V": 8.8, "PBE0-D3(BJ)": 8.77, "r²SCAN-D4": 8.67, "B2GP-PLYP-D3(BJ)": 8.91}, "Hartree–Fock_orbitals_[binding_eV,kinetic_eV,electrons]": [[9.5, 37.9, 2, "moved to the ionisation energy"], [10.2, 28.1, 1], [11.2, 28.7, 1], [11.8, 64.4, 1], [12.0, 59.9, 1], [13.3, 59.9, 2], [13.9, 55.3, 2], [14.5, 45.7, 2], [15.0, 35.0, 2], [15.5, 30.9, 1], [15.5, 35.9, 1], [15.5, 59.8, 1], [15.6, 43.3, 1], [16.3, 34.0, 1], [16.3, 39.3, 1], [16.6, 47.3, 2], [16.8, 56.7, 1], [16.9, 39.6, 1], [17.2, 220.2, 1], [18.1, 91.8, 2], [18.1, 243.4, 2], [18.2, 66.6, 1], [18.6, 212.3, 1], [18.8, 60.3, 1], [19.3, 263.1, 2], [19.5, 190.9, 1], [20.0, 215.6, 1], [20.8, 86.9, 1], [21.0, 114.4, 1], [21.6, 142.3, 1], [22.2, 48.3, 1], [22.7, 136.8, 1], [26.3, 37.7, 2], [27.8, 40.8, 2], [29.2, 44.8, 2], [37.8, 70.2, 4], [94.6, 138.2, 2], [96.9, 138.3, 2], [99.6, 139.6, 2], [144.4, 72.5, 1], [147.5, 73.0, 1], [306.9, 435.9, 10], [559.4, 794.4, 4]], "BEB_cross_section_Å²": {"10 eV": 0.195, "12 eV": 0.695, "15 eV": 1.79, "20 eV": 4.68, "30 eV": 9.59, "50 eV": 14.3, "70 eV": 15.7, "100 eV": 15.9, "200 eV": 13.5, "500 eV": 8.52, "1000 eV": 5.35}, "its_peak": {"eV": 88, "Å²": 16.0}, "BEB_rate_coefficient_for_Maxwellian_electrons_m³_per_s": {"kT = 2 eV": {"value": 3.7e-16, "with_the_methods'_highest_and_lowest_ionisation_energies": [3.6e-16, 3.9e-16]}, "kT = 3 eV": {"value": 2.8e-15, "with_the_methods'_highest_and_lowest_ionisation_energies": [2.7e-15, 2.9e-15]}, "kT = 5 eV": {"value": 1.8e-14, "with_the_methods'_highest_and_lowest_ionisation_energies": [1.8e-14, 1.8e-14]}, "kT = 10 eV": {"value": 9.7e-14, "with_the_methods'_highest_and_lowest_ionisation_energies": [9.6e-14, 9.8e-14]}}, "on_G₀W₀'s_levels": {"G₀W₀_levels_[binding_eV,kinetic_eV,electrons,make-up]": [[9.0, 46.0, 2, "60% C 2p, 34% O 2p"], [9.4, 83.5, 1, "33% O 2p, 30% H 1s"], [9.9, 58.9, 1, "42% O 2p, 29% H 1s"], [10.4, 54.1, 1, "35% O 2p, 35% H 1s"], [10.9, 87.7, 1, "58% O 2p"], [11.3, 88.6, 1, "63% O 2p"], [11.3, 127.7, 1, "41% Cu 3d"], [11.5, 183.9, 1, "57% Cu 3d, 25% O 2p"], [11.8, 221.2, 2, "76% Cu 3d"], [11.9, 147.3, 1, "40% Cu 3d, 35% O 2p"], [12.3, 239.2, 1, "83% Cu 3d"], [12.4, 183.9, 1, "60% Cu 3d, 20% C 2p"], [12.8, 204.2, 1, "75% Cu 3d"], [13.0, 122.8, 1, "38% Cu 3d, 30% O 2p"], [13.0, 144.5, 1, "43% Cu 3d, 35% C 2p"], [13.2, 153.0, 1, "52% Cu 3d"], [13.5, 83.1, 1, "33% C 2p, 25% O 2p"], [13.6, 130.6, 2, "42% Cu 3d, 27% C 2p"], [13.9, 40.0, 1, "54% C 2p, 31% H 1s"], [14.1, 166.4, 1, "56% Cu 3d"], [14.4, 60.3, 1, "44% C 2p, 21% H 1s"], [14.4, 71.5, 1, "43% C 2p, 20% H 1s"], [14.5, 33.6, 2, "56% C 2p, 34% H 1s"], [14.8, 47.5, 2, "49% C 2p, 36% O 2p"], [15.2, 36.0, 2, "55% C 2p, 20% H 1s"], [15.5, 35.7, 2, "58% C 2p, 24% O 2p"], [16.5, 40.7, 2, "53% C 2p"], [16.7, 55.6, 1, "42% O 2p, 37% C 2p"], [17.0, 78.4, 1, "38% O 2p, 34% C 2p"], [18.1, 56.8, 2, "44% O 2p"], [19.6, 48.9, 2, "38% C 2p, 27% C 2s"], [22.8, 38.6, 2, "44% C 2s, 30% C 2p"], [24.2, 41.4, 2, "48% C 2s, 22% C 2p"], [24.9, 45.7, 2, "54% C 2s, 22% C 2p"], [31.8, 70.8, 4, "58% O 2s"], [81.1, 137.7, 5, "100% Cu 3p", "DFT's"], [82.5, 138.5, 1, "100% Cu 3p", "DFT's"], [125.3, 72.2, 2, "99% Cu 3s", "DFT's"], [280.7, 435.5, 10, "99% C 1s", "DFT's"], [523.2, 793.8, 4, "100% O 1s", "DFT's"]], "BEB_cross_section_Å²": {"10 eV": 0.16, "12 eV": 0.75, "15 eV": 2.15, "20 eV": 5.63, "30 eV": 11.1, "50 eV": 16.4, "70 eV": 18.0, "100 eV": 18.4, "200 eV": 15.8, "500 eV": 10.1, "1000 eV": 6.37}, "its_peak": {"eV": 90, "Å²": 18.4}, "BEB_rate_coefficient_for_Maxwellian_electrons_m³_per_s": {"kT = 2 eV": 4.1e-16, "kT = 3 eV": 3.2e-15, "kT = 5 eV": 2.1e-14, "kT = 10 eV": 1.1e-13}, "agreement": "Its first level, at 8.98 eV, is 2% above ωB97M-V's vertical ionisation energy. Its peak is 15% above that on Hartree–Fock's levels, and its rate at kT = 3 eV is 15% above theirs."}, "in_ωB97M-V": {"dipole_moment_D": 3.6, "mean_polarisability_Å³": 15.1}, "atoms_in_ωB97X-D3(BJ)_Å": "Cu 0.000 0.000 0.000; H 1.156 0.137 -0.943; C 0.359 -3.302 2.568; C -0.208 -2.064 1.915; O 0.512 -1.576 0.987; C -1.448 -1.559 2.362; C -2.088 -0.422 1.846; C -3.415 0.013 2.416; O -1.636 0.308 0.902; H 1.351 -3.063 2.982; H -0.287 -3.695 3.365; H 0.506 -4.075 1.798; H -1.945 -2.094 3.171; H -3.762 -0.642 3.225; H -3.322 1.044 2.791; H -4.163 0.028 1.608", "run_times": ["ωB97X-D3(BJ) relaxations of a neutral species, with its vibrations, and its single points in four functionals and with spin–orbit coupling, and its ions at that structure, its Hartree–Fock orbitals and its dipole in small fields, in PySCF (16 atoms): 1,159 s on 8 vCPUs (AMD EPYC).", "ωB97X-D3(BJ) single points of a neutral and its cation, with the neutral's Hartree–Fock orbitals and G0W0 levels, in PySCF (16 atoms): 421 s on 8 vCPUs (AMD EPYC)."]}